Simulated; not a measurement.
{"formula": "CaCu5Ga7", "space_group": "Imm2", "property": "plasma frequency and Fermi velocity", "method": {"name": "r²SCAN", "program": "The DFT code and BoltzTraP2 26.3.1", "known_error": "In our tests on 28 metals, its plasma frequencies missed the measured ones by 13% in the median and were mostly too high, most of all in the magnets Fe and FeSn, at 1.7 and 2.6 times the measured."}, "notes": ["BoltzTraP2 interpolated the bands from 439 irreducible k-points. The sums over the Fermi surface are at 300 K, without spin–orbit coupling. The plasma frequency is Drude's, unscreened. All electrons are taken to have one mean free path λ, which isn't calculated. Correlations that make electrons heavier are left out."], "values": {"plasma_frequency_eV": 5.33, "rms_fermi_velocity_1e5_m_per_s": 7.91, "resistivity_times_mean_free_path_1e-16_ohm_m2": 14.6, "lowest_plasma_frequency_eV": 5.19, "highest_plasma_frequency_eV": 5.53, "resistivity_times_mean_free_path_along_best_axis_1e-16_ohm_m2": 13.5, "resistivity_times_mean_free_path_along_worst_axis_1e-16_ohm_m2": 16.3}, "structure": {"cell": {"a": 5.156, "b": 8.723, "c": 8.571}, "sites": [["Ca", "2a", 0, 0, 0], ["Cu", "2b", 0, 0.5, 0.2705], ["Cu", "8e", 0.2474, 0.2512, 0.7493], ["Ga", "2a", 0, 0, 0.3527], ["Ga", "2a", 0, 0, 0.6546], ["Ga", "2b", 0, 0.5, 0.7322], ["Ga", "4d", 0, 0.2951, 0.4927], ["Ga", "4d", 0, 0.346, 0.0102]], "relaxed_in": "r²SCAN", "starting_structure": "a calculated one from the Alexandria database"}, "ground_state": {"method": "r²SCAN", "program": "dft", "energy_above_hull_meV_per_atom": 19, "magnetic_order": "none"}, "notes_on_the_results": {"notes": ["The plasma frequency is 5.53 eV along a, 5.28 along b and 5.19 along c, with a root mean square of 5.33. On their own k-mesh, these sums have 0.26 states per eV and atom at the Fermi level.", "The resistivity times λ is 13.5 × 10⁻¹⁶ Ω m² along a, 14.2 along b and 16.3 along c, with a harmonic mean of 14.6."]}, "run_times": {"this_property": ["r²SCAN single point with band energies, 5 runs (13 atoms, 256 k-points): from 15 s (bands at 72 k-points) to 47 s (bands at 439 k-points) on 16 vCPUs (AMD EPYC), summing to 2.8 min.", "BoltzTraP2, band interpolation and Boltzmann transport, 3 runs (13 atoms, 5 bands): from 8 s (439 irreducible k-points) to 11 s (200 irreducible k-points) on 4 vCPUs (AMD EPYC), summing to 29 s.", "Together these used 47 vCPU-minutes."]}}